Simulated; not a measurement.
{"series": "Loss of an alkene from NiPr2 in Si(NiPr2)Z3, in the gas", "what_changes": "the ligand Z, which stays", "about": "These values are gathered from the members' own records, and the series may have further members that aren't given here. A pair of members is compared in the methods that have both. The methods disagree on it if two put it in opposite orders, each by more than any stated margin, and it's otherwise too close to tell if one is within that margin. Signs are counted likewise. A percentage is null where the mean size is within the margin. Agreement between methods doesn't show that they're right.", "quantities": [{"quantity": "the reaction's enthalpy at 298 K, in kJ/mol", "methods_and_checks": ["Single points, in Gaussian bases, on PBE0-D3(BJ) structures, with shared vibrational and spin–orbit terms. CCSD(T) is in a triple-zeta basis, with MP2's correction to quadruple zeta. A member may never have been made. The check that follows covers only the members that are marked as within it. On 16 measured enthalpies of reductive elimination (of H2, CH4, SiH4 or a halogen, mostly from groups 13 and 14), ωB97M-V is off by a mean of 11 kJ/mol (3.7%), and passes the marks that were set beforehand."], "members": [{"member": "SiH3(NiPr2) (Z = H)", "ωB97M-V": 63.0, "PBE0-D3(BJ)": 71.2, "r²SCAN-D4": 62.2, "ωB97M(2)": 64.3, "CCSD(T)": 60.8}, {"member": "SiMe3(NiPr2) (Z = Me)", "ωB97M-V": 55.0, "PBE0-D3(BJ)": 62.1, "r²SCAN-D4": 52.2, "ωB97M(2)": 55.9, "CCSD(T)": 53.1}, {"member": "SiF3(NiPr2) (Z = F)", "ωB97M-V": 65.3, "PBE0-D3(BJ)": 72.0, "r²SCAN-D4": 64.7, "ωB97M(2)": 66.3, "CCSD(T)": 62.1}, {"member": "SiCl3(NiPr2) (Z = Cl)", "ωB97M-V": 60.1, "PBE0-D3(BJ)": 67.7, "r²SCAN-D4": 57.1, "ωB97M(2)": 61.8, "CCSD(T)": 58.0}, {"member": "Si(NMe2)3(NiPr2) (Z = NMe2, dimethylamido)", "ωB97M-V": 50.3, "PBE0-D3(BJ)": 55.8, "r²SCAN-D4": 45.6, "ωB97M(2)": 50.5, "CCSD(T)": 47.4}, {"member": "Si(NiPr2)(OMe)3 (Z = OMe, methoxo)", "ωB97M-V": 64.0, "PBE0-D3(BJ)": 70.4, "r²SCAN-D4": 61.3, "ωB97M(2)": 64.3, "CCSD(T)": 60.8}], "agreement": {"margin": 4.0, "all methods": {"on_each_member's_sign": {"agree": 6, "disagree": 0}, "on_each_pair's_order": {"agree": 10, "disagree": 0, "too_close_to_tell": 5}}, "PBE0-D3(BJ) against ωB97M-V": {"on_each_member's_sign": {"agree": 6, "disagree": 0}, "on_each_pair's_order": {"agree": 10, "disagree": 0, "too_close_to_tell": 5}, "mean_difference": 6.92, "mean_absolute_difference_as_percent_of_the_mean_size": 11.6, "mean_absolute_difference_in_changes_between_members_as_percent_of_their_mean_size": 16.7}, "r²SCAN-D4 against ωB97M-V": {"on_each_member's_sign": {"agree": 6, "disagree": 0}, "on_each_pair's_order": {"agree": 10, "disagree": 0, "too_close_to_tell": 5}, "mean_difference": -2.43, "mean_absolute_difference_as_percent_of_the_mean_size": 4.1, "mean_absolute_difference_in_changes_between_members_as_percent_of_their_mean_size": 25.9}, "ωB97M(2) against ωB97M-V": {"on_each_member's_sign": {"agree": 6, "disagree": 0}, "on_each_pair's_order": {"agree": 10, "disagree": 0, "too_close_to_tell": 5}, "mean_difference": 0.9, "mean_absolute_difference_as_percent_of_the_mean_size": 1.5, "mean_absolute_difference_in_changes_between_members_as_percent_of_their_mean_size": 10.1}, "CCSD(T) against ωB97M-V": {"on_each_member's_sign": {"agree": 6, "disagree": 0}, "on_each_pair's_order": {"agree": 10, "disagree": 0, "too_close_to_tell": 5}, "mean_difference": -2.58, "mean_absolute_difference_as_percent_of_the_mean_size": 4.3, "mean_absolute_difference_in_changes_between_members_as_percent_of_their_mean_size": 10.0}}}, {"quantity": "the saddle point's enthalpy over the separate reactants at 298 K, in kJ/mol", "methods_and_checks": ["Single points, in Gaussian bases, on PBE0-D3(BJ) structures, with shared vibrational and spin–orbit terms. CCSD(T) is in a triple-zeta basis, with MP2's correction to quadruple zeta. A member may never have been made. The check that follows covers only the members that are marked as within it. A check on 9 measured activation energies (of β-hydride elimination from alkyls of B, Al and Ga, and of the decay of SiH4, Si2H6 and GeH4) missed its marks, as only 5 gave a saddle in PBE0. With ωB97M-V added for such saddles, 9 of the same cases give one, and ωB97M-V is off by a mean of 10 kJ/mol (6.3%), and most on Si2H6, whose saddle lies under its products. Its changes between like molecules are 83% off, and too few are clear for a verdict."], "members": [{"member": "SiH3(NiPr2) (Z = H)", "ωB97M-V": 285.4, "PBE0-D3(BJ)": 277.8, "r²SCAN-D4": 269.5, "ωB97M(2)": 286.7, "CCSD(T)": 285.6}, {"member": "SiMe3(NiPr2) (Z = Me)", "ωB97M-V": 279.2, "PBE0-D3(BJ)": 273.6, "r²SCAN-D4": 267.6, "ωB97M(2)": 281.1, "CCSD(T)": 281.0}, {"member": "SiF3(NiPr2) (Z = F)", "ωB97M-V": 291.1, "PBE0-D3(BJ)": 278.5, "r²SCAN-D4": 258.1, "ωB97M(2)": 293.4, "CCSD(T)": 293.9}, {"member": "SiCl3(NiPr2) (Z = Cl)", "ωB97M-V": 284.9, "PBE0-D3(BJ)": 271.9, "r²SCAN-D4": 250.3, "ωB97M(2)": 286.1, "CCSD(T)": 286.1}, {"member": "Si(NMe2)3(NiPr2) (Z = NMe2, dimethylamido)", "ωB97M-V": 289.9, "PBE0-D3(BJ)": 285.7, "r²SCAN-D4": 280.3, "ωB97M(2)": 291.9, "CCSD(T)": 291.2}, {"member": "Si(NiPr2)(OMe)3 (Z = OMe, methoxo)", "ωB97M-V": 290.3, "PBE0-D3(BJ)": 285.7, "r²SCAN-D4": 279.3, "ωB97M(2)": 292.0, "CCSD(T)": 291.0}], "agreement": {"margin": 4.0, "all methods": {"on_each_member's_sign": {"agree": 6, "disagree": 0}, "on_each_pair's_order": {"agree": 7, "disagree": 3, "too_close_to_tell": 5}}, "PBE0-D3(BJ) against ωB97M-V": {"on_each_member's_sign": {"agree": 6, "disagree": 0}, "on_each_pair's_order": {"agree": 9, "disagree": 0, "too_close_to_tell": 6}, "mean_difference": -7.93, "mean_absolute_difference_as_percent_of_the_mean_size": 2.8, "mean_absolute_difference_in_changes_between_members_as_percent_of_their_mean_size": 87.3}, "r²SCAN-D4 against ωB97M-V": {"on_each_member's_sign": {"agree": 6, "disagree": 0}, "on_each_pair's_order": {"agree": 7, "disagree": 3, "too_close_to_tell": 5}, "mean_difference": -19.3, "mean_absolute_difference_as_percent_of_the_mean_size": 6.7, "mean_absolute_difference_in_changes_between_members_as_percent_of_their_mean_size": 243.5}, "ωB97M(2) against ωB97M-V": {"on_each_member's_sign": {"agree": 6, "disagree": 0}, "on_each_pair's_order": {"agree": 11, "disagree": 0, "too_close_to_tell": 4}, "mean_difference": 1.73, "mean_absolute_difference_as_percent_of_the_mean_size": 0.6, "mean_absolute_difference_in_changes_between_members_as_percent_of_their_mean_size": 9.7}, "CCSD(T) against ωB97M-V": {"on_each_member's_sign": {"agree": 6, "disagree": 0}, "on_each_pair's_order": {"agree": 11, "disagree": 0, "too_close_to_tell": 4}, "mean_difference": 1.33, "mean_absolute_difference_as_percent_of_the_mean_size": 0.5, "mean_absolute_difference_in_changes_between_members_as_percent_of_their_mean_size": 20.4}}}]}